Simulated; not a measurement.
{"formula": "Au3In2Sn", "space_group": "Immm", "property": "electric field gradients and quadrupole couplings", "method": {"name": "r²SCAN", "program": "dft", "known_error": "These runs use's own PAW data, which differ from the ground state's."}, "notes": ["The gradients are for atoms at rest. Vzz is the tensor's principal value of largest size. A coupling is the size of eQVzz/h, for the isotope's tabulated quadrupole moment Q (Stone, IAEA, INDC(NDS)-0833, 2021). A site's number counts its element's sites in the structure's order.", "Spin–orbit coupling is left out, which can move the gradients at and beside Au, In and Sn. In our tests it moved some heavy elements' by next to nothing, and Bi's in Bi₂Se₃ by over half."], "caution": "Some of these results are doubtful; see the notes after them.", "structure": {"cell": {"a": 3.957, "b": 5.692, "c": 12.228}, "sites": [["Au", "2a", 0, 0, 0], ["Au", "4i", 0, 0, 0.3335], ["In", "4j", 0.5, 0, 0.167], ["Sn", "2d", 0.5, 0, 0.5]], "relaxed_in": "r²SCAN", "starting_structure": "a calculated one from the Alexandria database"}, "values": {"sites": {"Au1": {"Vzz_1e21_V_per_m2": -6.29, "asymmetry": 0.02, "Vzz_axis": "along b (towards a neighbouring Sn)", "isotope": "197Au", "quadrupole_coupling_size_MHz": 83.2, "highest_NQR_line_MHz": 41.6}, "Au2": {"Vzz_1e21_V_per_m2": -3.32, "asymmetry": 0.9, "Vzz_axis": "along c", "isotope": "197Au", "quadrupole_coupling_size_MHz": 44.0, "highest_NQR_line_MHz": 24.8}, "In": {"Vzz_1e21_V_per_m2": 1.15, "asymmetry": 0.9, "isotope": "115In", "quadrupole_coupling_size_MHz": 21.5, "highest_NQR_line_MHz": 3.34}, "Sn": {"Vzz_1e21_V_per_m2": -2.83, "asymmetry": 0.92}}}, "ground_state": {"method": "r²SCAN", "program": "dft", "energy_above_hull_meV_per_atom": 60, "magnetic_order": "none"}, "notes_on_the_results": {"notes": ["At Au2, a coarser mesh of k-points changes the gradient by 7%.", "By Löwdin's projections in the DFT code, Au1's d orbitals hold 9.64 electrons, and dxy + dx²−y² − (dxz + dyz)/2 − dz² is +0.02, with z along the axis of Vzz; Au2's d orbitals hold 9.65 electrons, and dxy + dx²−y² − (dxz + dyz)/2 − dz² is +0.01, with z along the axis of Vzz. These counts move charge from anions to cations, so they compare only between sites with like neighbours, and to about 0.03 electron. A positive imbalance makes Vzz more positive, but uneven p orbitals, which aren't counted, often outweigh it.", "The gradient at Au1 and Au2 is less sure than the known error says. Those of linear gold(I) were 11 to 38% too small, and those of square-planar gold(III) up to 1.9 mm/s off, most of all where the measured one is near zero.", "At In and Sn, a coarser mesh of k-points may change the gradient by up to a quarter, or by 0.04 × 10²¹ V/m² where it is small.", "Where the asymmetry is near 1, Vzz's sign and axis say little."]}, "run_times": {"this_property": ["r²SCAN single point with electric field gradients (6 atoms, 3,000 k-points): 48 s on 4 vCPUs (Intel Xeon).", "r²SCAN single point with electric field gradients on a coarser k-mesh as a check (6 atoms, 1,536 k-points): 19 s on 4 vCPUs (Intel Xeon).", "r²SCAN single point (6 atoms, 648 k-points): 29 s on 4 vCPUs (Intel Xeon).", "Together these used 6.4 vCPU-minutes."]}}